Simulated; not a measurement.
{"formula": "LiBaErS3", "space_group": "Cmcm", "property": "electric field gradients and quadrupole couplings", "method": {"name": "r²SCAN", "program": "our DFT code", "known_error": "In our tests on 74 crystals, 83 quadrupole couplings of various elements lay typically 10% from the measured ones, and within 25% four times in five, though small ones can be far off."}, "notes": ["The gradients are for atoms at rest. Vzz is the tensor's principal value of largest size. A coupling is the size of eQVzz/h, for the isotope's tabulated quadrupole moment Q (Stone, IAEA, INDC(NDS)-0833, 2021). A site's number counts its element's sites in the structure's order.", "Any hyperfine field from the 4f moments of Er is left out.", "The remaining notes are on the crystal's structure and ground state.", "Er is calculated as trivalent, with its 4f electrons held in the core, so their moment and levels are left out. Its PAW file is pslibrary's, regenerated with an added f projector that was set by agreement with VASP.", "The gap in r²SCAN is usually too narrow, but the 4f levels that are left out, above all Pr's and Tb's, can really lie inside a wide gap, and make the real one narrower still."], "caution": "Some of these results are doubtful; see the notes after them.", "structure": {"cell": {"a": 4.064, "b": 13.492, "c": 10.196}, "sites": [["Li", "4c", 0, 0.4704, 0.25], ["Ba", "4c", 0, 0.7445, 0.25], ["Er", "4a", 0, 0, 0], ["S", "4c", 0, 0.0649, 0.25], ["S", "8f", 0, 0.3706, 0.0591]], "relaxed_in": "r²SCAN", "starting_structure": "a calculated one, made by putting other elements into a structure from the Materials Project or the Crystallography Open Database and relaxing it with the learned potential PET-OMat"}, "values": {"sites": {"Li": {"Vzz_1e21_V_per_m2": -0.037, "asymmetry": 0.14, "Vzz_axis": "along c", "isotope": "7Li", "quadrupole_coupling_size_MHz": 0.036, "highest_NQR_line_MHz": 0.018}, "Ba": {"Vzz_1e21_V_per_m2": -1.48, "asymmetry": 0.84, "isotope": "137Ba", "quadrupole_coupling_size_MHz": 8.44, "highest_NQR_line_MHz": 4.69}, "Er": {"Vzz_1e21_V_per_m2": null}, "S1": {"Vzz_1e21_V_per_m2": 0.65, "asymmetry": 0.44, "isotope": "33S", "quadrupole_coupling_size_MHz": 1.1, "highest_NQR_line_MHz": 0.566}, "S2": {"Vzz_1e21_V_per_m2": -0.61, "asymmetry": 0.96, "isotope": "33S", "quadrupole_coupling_size_MHz": 1.02, "highest_NQR_line_MHz": 0.583}}}, "ground_state": {"method": "r²SCAN", "program": "our DFT code", "energy_above_hull_meV_per_atom": 0, "magnetic_order_without_4f_moments": "none"}, "notes_on_the_results": {"notes": ["In 10²¹ V/m², Vzz comes out as +4.08 (asymmetry 0.25) at Er. That isn't given as a value, since the 4f electrons are frozen as a round shell, which leaves out their own gradient.", "Where the asymmetry is near 1, Vzz's sign and axis say little."]}, "run_times": {"this_property": ["Our DFT code, r²SCAN single point with electric field gradients (12 atoms, 144 k-points): 15 s on 4 vCPUs (Intel Xeon)."]}}